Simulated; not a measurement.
{"formula": "Ni3V2O8", "space_group": "Cmce", "property": "the elastic constants, and the bulk, shear and Young's moduli", "method": {"name": "small strains, starting from the crystal as relaxed in r²SCAN+U (U = 2.4 eV on Ni and 1 eV on V)", "program": "our DFT code", "run_in": "r²SCAN+U", "as_run": ["Our DFT code strained the relaxed crystal, in r²SCAN+U."], "in_general": "The cell is strained slightly along each independent direction, its atoms are relaxed, and the elastic constants are read from the stresses, in the ground state's own method and magnetic order. The moduli are Hill's means for a dense polycrystal at 0 K. They say how a perfect crystal gives at first, and nothing of when it yields or breaks. Our DFT code, VASP or ABINIT gives the forces and stresses, and our own scripts fit the constants to them. Outside our DFT code they also relax the atoms, and they correct VASP's stress for its cutoff."}, "notes": ["Our DFT code strained the relaxed crystal, in r²SCAN+U."], "structure": {"cell": {"a": 5.92, "b": 11.402, "c": 8.238}, "sites": [["Ni", "4a", 0, 0, 0], ["Ni", "8e", 0.25, 0.1304, 0.25], ["V", "8f", 0, 0.124, 0.6188], ["O", "8f", 0, -0.0004, 0.2459], ["O", "8f", 0, 0.2489, 0.2298], ["O", "16g", 0.2338, 0.1187, 0.4992]], "relaxed_in": "r²SCAN+U (U = 2.4 eV on Ni and 1 eV on V)", "starting_structure": "a measured one from the Crystallography Open Database"}, "values": {"bulk_modulus_in_GPa": 142, "shear_modulus_in_GPa": 71, "Young's_modulus_in_GPa": 182}, "notes_on_the_results": {"notes": ["Elastic constants in GPa (atoms relaxed under strains of about 1%, x along a and y in the plane of a and b, averaged over magnetic domains): C₁₁ = 227, C₁₂ = 94.2, C₁₃ = 92.0, C₂₂ = 253, C₂₃ = 95.3, C₃₃ = 237, C₄₄ = 64.5, C₅₅ = 75.6, C₆₆ = 68.8.", "A polycrystal, by Hill's mean: bulk modulus 142 GPa, shear modulus 70.7 GPa, Young's modulus 182 GPa, Poisson's ratio 0.29."]}, "run_times": {"this_calculation": ["Our DFT code, r²SCAN+U relaxation in a fixed cell for the elastic constants, 5 runs (26 atoms, 72 k-points, spin-polarised): from 1.8 min (4 steps) to 7.2 min (5 steps) on 4 vCPUs, summing to 20 min.", "Our DFT code, r²SCAN+U relaxation in a fixed cell for the elastic constants, 4 runs (26 atoms, 72 k-points, spin-polarised, 5 steps): 48 to 85 s each on 16 vCPUs, summing to 4.7 min.", "Together these used 2.6 vCPU-hours."]}}